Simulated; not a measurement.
{"film": "amorphous In–Ga–Zn oxide (In:Ga:Zn = 1:3:2)", "defect": "an oxygen vacancy", "series": "Oxygen vacancies in amorphous In–Ga–Zn oxide (In:Ga:Zn = 1:3:2), from site to site", "method": "Plane-wave PAW DFT in our DFT code, at the one k-point (¼, ¼, ¼) and at the film's own fixed lattice. r²SCAN found the structures, with the middle of a smooth cutoff at 330 eV in the searches and then at 540 eV. HSE06, DD-PBE0 and HISS are single points at those structures, at 510 eV. DD-PBE0 has 1/ε∞ = 0.294 of exact exchange, by the film's calculated ε∞, and HISS is a double range-separated hybrid. An even number of electrons was relaxed without spin, and then tested for a lower magnetic state in r²SCAN, but in the hybrids only at saddles with a narrow gap. \"HSE06, relaxed\" is no single point, but has each structure converged again in HSE06. At each charge DFT relaxed starting structures about the site, and for a full shell that stayed there a learned potential proposed more. The lowest form at the site was taken, which needn't be the lowest in the cell. Where hops were searched, it then settled, step by step, into any lower minimum that it reaches with its electrons kept, either over less than 0.2 eV or, if that minimum is no hop away, by a way no higher than its lowest hop. Values are for the settled form unless they say otherwise. A vacancy lies at that O site of the perfect film which is left over when all O are matched to those by the least movement, so it can move while trapped electrons stay on some of the same metals. An ionised one often settles at another site, and its main level then includes that move. Annealing, which wasn't done, would let an ionised one find lower sites and the glass close up further about it, and so raise its levels. A formation energy has the Fermi level at the conduction edge, counts O from ½O₂ and H from ½H₂ at rest, and has Kumagai and Oba's correction for a charge's images. A level (q/q′) is the Fermi level at which those charges tie. Levels are counted from the same method's conduction edge in the perfect cell, with its atoms at rest, so a negative one is in the gap and a positive one in the band. That edge is at Γ, from a 2×2×2 mesh. Electrons that spread over more than a quarter of the atoms are the band's, and give no value. Atoms' shares and charges, lengths and harmonic wavenumbers are r²SCAN's. A free energy adds the ideal gas and three modes for each atom that comes or goes, and no other change in the film's vibrations or edges. To see whether the glass itself had relaxed, each full shell's form was undone, with any missing O put back in the best of up to 25 holes. A form one hop away wasn't, and may include such a gain. It's the end of one of the lowest few hops, and others may end lower. In, Ga and Zn count as bonded to O within 2.65, 2.35 and 2.5 Å, and to H within 2.45, 2.2 and 2.25. A bond to O is broken or made if it passes that by 0.15 Å on both sides. Coordinates are in Å from the O, the vacant site, the H or the middle of two H.", "film's_making": "The film is modelled by 8 cubic, periodic and stoichiometric cells of 168 atoms, with no surface and no hydrogen of their own. A learned potential cooled each from a melt, at 10 K/ps from 1,900 to 700 K, at no pressure. r²SCAN relaxed the cells to zero pressure, though a cube keeps a shear stress of about 1 GPa, and aged them: it put a vacancy (neutral, and +2) or a proton at each O, or a hydride beside each metal atom, relaxed, undid that and relaxed again, and kept any form that was over 0.04 eV lower with no O–O or metal–metal bond. A wider search can still find lower ones. A sputtered or ALD film isn't made so, and its structure may differ.", "known_errors": "At 34 sites r²SCAN's search was repeated with twice the effort and another seed. Of their 60 forms, 49 kept their energy within 0.05 eV. Seven came out lower, by up to 0.4 eV (about 30% of r²SCAN's gap), and four higher, by up to 0.75. Forms in five compositions were relaxed again in cells eight times as large, in r²SCAN at the lower cutoff and with no new search. Some bare vacancies then gave their electrons to the band, and fell by 0.4 to 1.5 eV (30% of r²SCAN's gap or more), so the small cell can hold forms that a film wouldn't. They were all three neutral ones whose filled level lay within 0.3 eV of the conduction edge, three of 13 from there to 0.7, and seven of nine at +1 within 0.6, but none of 13 deeper forms. With electrons kept at the defect, 39 levels moved by 0.05 eV (root mean square; 4% of that gap), and 81 formation energies by 0.06, but 20 others, in which more than five atoms move over 0.5 Å, by 0.18 (15%). At the same structures, 16 r²SCAN levels differed in VASP by 0.04 eV, and 40 formation energies by 0.07 (root mean squares; 3 and 5% of the gap). From each method's conduction edge, 29 levels lay on average 0.57 eV higher in r²SCAN than in the RPA with G₀W₀'s edge, and 0.40 higher in HSE06 (19 and 14% of G₀W₀'s gap). DD-PBE0's and HISS's differed from the RPA's by 2 and 5% of it (root mean squares), though their gaps are 17% wider. Where the ionised vacancy barely stays at its site, how far it settles depends on the search. ", "lab_check": "We found no measured thermodynamic level or formation energy of this defect in an amorphous film, so those and their trends with composition are unchecked. In crystalline ZnO, each method makes the vacancy deep, with no stable +1 charge, as is observed. Its filled level's depth there was 32% (1.0 eV) less than its absorption peak's energy in HSE06, which misses our bar of 0.8 eV, and 9 to 11% less in DD-PBE0 and HISS. With no bar set, 53 neutral vacancies' filled levels in amorphous InGaZnO₄ were compared with the mean optical depths of states in two sorts of transistor, which were put down to vacancies only by comparison with DFT. On average HSE06's were 17 and 31% too shallow, DD-PBE0's 36 and 13% too deep, and HISS's within 15%. HSE06's gap of amorphous InGaZnO₄ is 21% under measured ones, and DD-PBE0's and HISS's are 8 to 9% over.", "cell": {"atoms": "In12 Ga36 Zn24 O96", "side_Å": 12.92, "film's_density_g/cm³": 5.48}, "site": "cell 4, site 126 (InGaZn2), an O that was chosen at random, apart from its cell's others, but its defect then led to a lower form of the cell, in which it needn't be a typical one", "that_O_in_the_perfect_film": {"its_metals_(and_how_many_O_each_has)": "Ga at 1.84 Å (4 O), Zn at 1.98 Å (4 O), Zn at 2.09 Å (5 O), In at 2.25 Å (5 O)", "Bader_charge_e": -1.32, "electron's_potential_energy_over_the_mean_at_O_eV": -0.03, "atoms_within_3.5_Å_xyz": "O 0.00 0.00 0.00; Ga -0.71 -0.66 -1.57; Zn 1.59 -0.56 1.04; Zn -1.11 -0.53 1.68; In 0.20 2.24 0.10; O -0.18 1.61 2.10; O -2.32 -1.43 -1.10; O 0.57 -1.45 2.51; O 1.97 1.96 -1.03; O 0.32 -2.06 -2.12; O -1.17 0.58 -2.79; O 2.61 -1.82 0.04; O -1.43 2.70 -0.91; O 2.64 1.01 1.67; O -1.76 -2.40 1.40; O -2.84 0.46 1.62; Ga -3.41 -0.55 0.12; Ga 2.09 -2.16 -1.73"}, "cell's_gap_eV": {"r²SCAN": 1.67, "HSE06": 2.86, "DD-PBE0": 4.01, "HISS": 3.79, "HSE06, relaxed": 2.91}, "calculated_static_permittivity_in_the_correction": 11.3, "charges": [{"charge": "+2", "starting_structures": "29, of which 2 went to another place or bonding", "film's_change": {"furthest_move": "Ga by 1.21 Å", "move_over_0.5_Å": "1 Ga, 2 Zn and 1 O", "bonds_broken": "2 Zn–O", "bonds_made": "1 Ga–O and 3 Zn–O"}, "atoms_within_3.5_Å_xyz": "O -0.17 1.40 1.94; In 0.18 2.44 0.11; Zn -1.17 -0.51 2.15; Zn 2.13 -0.81 1.67; O 1.88 1.94 -0.98; O -2.25 -1.41 -1.26; O -1.61 2.44 -0.67; O -0.99 0.72 -2.75; O -1.55 -2.24 1.30; Ga -1.06 -1.07 -2.62; O 2.51 -1.82 0.06; O 0.26 -2.24 -2.16; O 0.67 -1.51 2.66; Ga -3.23 -0.50 0.06; O -2.85 0.46 1.65; O 2.65 1.07 1.72; Ga 2.02 -2.10 -1.70", "formation_energy_eV": {"r²SCAN": 3.84, "HSE06": 4.15, "DD-PBE0": 5.14, "HISS": 5.1, "HSE06, relaxed": 4.18}, "of_which_the_images'_correction_in_r²SCAN_eV": 0.46}, {"charge": "+1", "starting_structures": "5, of which 1 gave electrons to the conduction band", "trapped_electrons": {"of_the_highest_filled_level": "Ga with 3 O has 32% (and gains 0.54 e), Zn with 4 O has 11% (and gains 0.11 e)", "closest_of_those_metals": "Ga–Zn at 3.18 Å, against 3.47 in the perfect film"}, "film's_change": {"furthest_move": "Zn by 0.78 Å", "move_over_0.5_Å": "1 Zn, 2 O and 1 In", "bonds_broken": "1 In–O and 1 Zn–O", "bonds_made": "2 In–O and 2 Zn–O"}, "trapped_electrons'_Kohn–Sham_level_eV": {"r²SCAN": -1.25, "HSE06": -1.94, "DD-PBE0": -2.98, "HISS": -2.6, "HSE06, relaxed": -1.88}, "formation_energy_eV": {"r²SCAN": 4.76, "HSE06": 4.91, "DD-PBE0": 5.5, "HISS": 5.8, "HSE06, relaxed": 4.9}, "of_which_the_images'_correction_in_r²SCAN_eV": 0.16}, {"charge": "0", "starting_structures": "34, of which 6 gave electrons to the conduction band", "trapped_electrons": {"of_the_highest_filled_level": "Ga with 3 O has 24% (and gains 0.79 e), Zn with 3 O has 18% (and gains 0.37 e)", "closest_of_those_metals": "Ga–Zn at 2.57 Å, against 3.47 in the perfect film"}, "film's_change": {"furthest_move": "Zn by 0.70 Å", "move_over_0.5_Å": "2 Zn and 2 O", "bonds_broken": "1 In–O, 1 Ga–O and 1 Zn–O", "bonds_made": "1 In–O and 3 Zn–O"}, "atoms_within_3.5_Å_xyz": "Ga -0.47 -0.38 -1.24; Zn 1.18 -0.42 0.73; In 0.24 2.48 0.12; O -0.12 1.59 1.99; O -2.14 -1.20 -0.91; Zn -1.51 -0.96 2.07; O 0.49 -1.49 2.34; O 0.21 -2.04 -2.00; O -1.12 0.55 -2.73; O 1.96 2.07 -1.01; O 2.56 -1.62 -0.03; O -1.51 2.55 -0.78; O 2.62 0.96 1.59; Zn -1.29 -3.06 -0.58; O -2.88 0.40 1.71; Ga 2.03 -2.12 -1.75; Ga -3.45 -0.50 0.15", "trapped_electrons'_Kohn–Sham_level_eV": {"r²SCAN": -1.21, "HSE06": -1.92, "DD-PBE0": -2.93, "HISS": -2.51, "HSE06, relaxed": -1.92}, "formation_energy_eV": {"r²SCAN": 3.96, "HSE06": 3.78, "DD-PBE0": 3.89, "HISS": 4.32, "HSE06, relaxed": 3.76}, "a_lower_form_one_hop_away": {"hop": "the vacancy moves", "barrier_in_r²SCAN_eV": 1.7, "formation_energy_eV": {"r²SCAN": 3.51, "HSE06": 3.3, "DD-PBE0": 3.39, "HISS": 3.7, "HSE06, relaxed": 3.29}}}], "level_(+2/0)_from_the_conduction_edge_eV": {"r²SCAN": 0.06, "HSE06": -0.18, "DD-PBE0": -0.62, "HISS": -0.39, "HSE06, relaxed": -0.21}, "that_level_with_the_lower_forms_one_hop_away_eV": {"r²SCAN": -0.16, "HSE06": -0.42, "DD-PBE0": -0.88, "HISS": -0.7, "HSE06, relaxed": -0.44}, "stable_charge_at_the_conduction_edge,_before_any_hop": {"r²SCAN": "+2", "HSE06": "0", "DD-PBE0": "0", "HISS": "0", "HSE06, relaxed": "0"}, "those_methods_agree_on_it": false, "levels_with_every_charge_at_the_chosen_site_eV": {"(+2/+1)": {"r²SCAN": 0.92, "HSE06": 0.77, "DD-PBE0": 0.36, "HISS": 0.7, "HSE06, relaxed": 0.72}, "(+1/0)": {"r²SCAN": -0.8, "HSE06": -1.13, "DD-PBE0": -1.61, "HISS": -1.48, "HSE06, relaxed": -1.13}}, "correlation_energy_U_there,_the_second_electron's_level_less_the_first's_eV": {"r²SCAN": -1.72, "HSE06": -1.9, "DD-PBE0": -1.97, "HISS": -2.18, "HSE06, relaxed": -1.85}, "notes": ["Adding this defect and undoing it lowered the cell by 0.76 eV in r²SCAN, so the search began again from the lower cell, in which the chosen O may have moved, and all values are counted from that.", "In r²SCAN, the other charge is the stable one after that hop."], "note_on_the_runs": "A run of rough relaxations has up to four, with the time of all and the steps of the longest.", "run_times": ["rough r²SCAN relaxations of a search, in our DFT code, 80 runs (167 to 168 atoms): 42 to 805 s each on 8 vCPUs (AMD EPYC, Intel Xeon).", "relaxations with a learned potential, and not DFT, 4 runs (167 atoms): 5 to 8 s each on one shared H100.", "r²SCAN relaxation and single point, in our DFT code, 4 runs (167 to 168 atoms): 263 to 443 s each on 8 vCPUs (AMD EPYC).", "single points in HSE06, DD-PBE0, HISS, with the search for lower states, in our DFT code, 4 runs (167 to 168 atoms): 35 to 148 s each on one H200.", "HSE06 relaxation and single point, in our DFT code, 4 runs (167 to 168 atoms): 21 to 53 s each on one H200.", "rough r²SCAN relaxations of a search, in our DFT code, 3 runs (167 atoms): 163 to 209 s each on 4 vCPUs (AMD EPYC).", "the molecule O₂ in each method, in our DFT code (2 atoms): 68 s on one H200.", "r²SCAN force constants by finite differences, in our DFT code (168 atoms): 249 s on 8 vCPUs (AMD EPYC).", "rough r²SCAN relaxations of a search, in our DFT code (168 atoms): 7 s on one H200.", "single points in r²SCAN, HSE06, DD-PBE0, HISS, with the search for lower states, in our DFT code (168 atoms): 145 s on one H200.", "single points in HSE06, with the search for lower states, in our DFT code (168 atoms): 36 s on one H200.", "r²SCAN relaxation and single point, in our DFT code (168 atoms): 17 s on one H200."]}